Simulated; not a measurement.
{"formula": "C13H17BrN2O", "space_group": "P2_1", "property": "band gap", "method": {"name": "HSE06, without phonons or spin–orbit coupling, but for the values that name the coupling", "program": "dft", "known_error": "In our tests on crystals of molecules or rare-gas atoms, HSE06's gap was 2 to 4.6 eV narrower than our G₀W₀'s and 3.8 narrower than one measured band gap, though 0.3 above one edge of absorption."}, "notes": ["Coordinates of k are in the reciprocal axes of the conventional cell."], "structure": {"cell": {"a": 6.996, "b": 8.413, "c": 11.037, "beta": 102.17}, "sites": [["C", "2a", 0.0384, 0, 0.1442], ["C", "2a", 0.2127, 0.1034, 0.805], ["C", "2a", 0.2672, 0.7348, 0.5405], ["C", "2a", 0.2284, 0.9453, 0.8442], ["C", "2a", 0.2602, 1.0012, 0.1629], ["C", "2a", 0.2769, 0.9172, 0.5521], ["C", "2a", 0.3222, 0.8436, 0.3601], ["C", "2a", 0.3609, 0.8567, 0.2312], ["C", "2a", 0.3819, 0.1883, 0.8035], ["C", "2a", 0.4169, 0.4591, 0.1176], ["C", "2a", 0.4112, 0.8746, 0.8822], ["C", "2a", 0.4143, 0.3543, 0.7623], ["C", "2a", 0.4371, 0.6154, 0.1577], ["H", "2a", 0.0241, 0.5998, 0.9143], ["H", "2a", -0.0086, 0.0111, 0.2322], ["H", "2a", 0.0225, 0.3905, 0.9014], ["H", "2a", 0.0695, 0.1563, 0.7734], ["H", "2a", 0.126, 0.6877, 0.5505], ["H", "2a", 0.0965, 0.8768, 0.8416], ["H", "2a", 0.1383, 0.9678, 0.5636], ["H", "2a", 0.285, 0.5978, 0.3752], ["H", "2a", 0.2742, 0.4043, 0.0914], ["H", "2a", 0.3047, 0.0836, 0.4056], ["H", "2a", 0.3033, 1.005, 0.0735], ["H", "2a", 0.32, 0.1082, 0.2138], ["H", "2a", 0.3842, 0.6775, 0.6072], ["H", "2a", 0.3313, 0.3796, 0.6686], ["H", "2a", 0.3942, 0.9557, 0.6275], ["H", "2a", 0.3772, 0.444, 0.8255], ["H", "2a", 0.4212, 0.7514, 0.9123], ["O", "2a", 0.2831, 0.7124, 0.1659], ["N", "2a", 0.2962, 0.7086, 0.4143], ["N", "2a", 0.3185, 0.9664, 0.4329], ["Br", "2a", 0.2129, 0.3341, 0.3936]], "relaxed_in": "r²SCAN+rVV10", "starting_structure": "a measured one from the Crystallography Open Database"}, "values": {"band_gap_eV": 4.78, "gap_type": "indirect, but nearly direct", "valence_top_at": "Γ", "conduction_bottom_at": "zone-boundary point k = (0.5, 0, 0)", "least_direct_gap_eV": 4.79, "least_direct_gap_at": "zone-boundary point k = (0.5, 0, 0)", "band_gap_with_spin_orbit_eV": 4.74}, "ground_state": {"method": "r²SCAN+rVV10", "program": "dft", "energy_above_hull_meV_per_atom": 158, "band_gap_eV": 3.94, "magnetic_order": "none"}, "notes_on_the_results": {"notes": ["The gap with spin–orbit coupling is HSE06's, less the 0.04 eV that the coupling takes from the gap in r²SCAN on this structure.", "The remaining notes are on the crystal's structure and ground state.", "Its volume ends 7% smaller than in the measured structure from which it began. The calculation leaves out thermal and zero-point expansion."]}, "run_times": {"this_property": ["HSE06 single point with band energies (68 atoms, 12 k-points, bands at 7 k-points): 30 s on 16 vCPUs (AMD EPYC).", "r²SCAN single point, 2 runs (68 atoms): 6 s (16 k-points) and 22 s (72 k-points) on 16 vCPUs.", "r²SCAN single point with band energies, 3 runs (68 atoms, 16 k-points): from 14 s (bands at 11 k-points) to 42 s (bands at 23 k-points) on 16 vCPUs (Intel Xeon), summing to 92 s.", "r²SCAN+SOC single point with band energies (68 atoms, 16 k-points, with a search for the band edges over many further k-points): 3.0 min on 16 vCPUs (Intel Xeon).", "Together these used 87 vCPU-minutes.", "Of these, the runs added for a study of the band edges with spin–orbit coupling (methods run: r²SCAN, r²SCAN+SOC) used 79 vCPU-minutes.", "A calculation may also rest on runs that weren't added for it."]}}